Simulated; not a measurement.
{"molecule": "B(OiPr)", "what": "The cross section and rate for the ionisation of isopropoxoboron by electrons, with its polarisability, in the gas", "formula": "C3H7BO", "ligands": {"OiPr": "isopropoxo"}, "about": "Each species is calculated as one molecule in vacuum, in its lowest form found. Molecules are chosen to fill series, and some have never been made.", "series": ["The ions of M(OiPr), in the gas", "The ions of BX, in the gas", "The ions of BHₙ(OiPr), in the gas", "The ions of BMeₙ(OiPr), in the gas", "The ions of BClₙ(OiPr), in the gas", "The ions of B(OiPr)ₙ, in the gas"], "method": {"structure": "The lowest form found of the neutral, a singlet, from starts that the learned potential OrbMol-v2 proposed. It was relaxed in ωB97X-D3(BJ), in PySCF.", "cross_section": "The binary-encounter-Bethe (BEB) model of Kim and Rudd (Phys. Rev. A 50, 3954), a formula with no fitted constant, on the binding and kinetic energies of Hartree–Fock orbitals from PySCF 2.15.1. Those are in def2-TZVP. The level with the largest share (100%) of the orbital that ωB97X-D3(BJ)'s ion lacks is moved to ωB97M-V's vertical ionisation energy, as is any that lies above that, and the others keep Hartree–Fock's energies, which are often too deep. The rates depend strongly on those levels, so they're rougher than the peak. It's the total over all the ions that a collision gives, but leaves out excitation followed by autoionisation. Orbitals of like energies are listed together.", "on_G₀W₀'s_levels": "The same sum, on ωB97X-D3(BJ)'s orbitals in that basis, with their binding energies from PySCF's G₀W₀ (density-fitted, by analytic continuation), and with no level moved. Each estimates a band of the photoelectron spectrum, without spin–orbit coupling, though beyond about 20 eV a real band often breaks up into satellites. Levels that DFT puts deeper than 40 eV only keep DFT's energies, and are marked so. A level's make-up is Löwdin's, in the free atoms' orbitals.", "dipole_and_polarisability": "ωB97M-V without its VV10 term, in PySCF, with all electrons in x2c-TZVPPall and diffuse functions. The polarisability is the electronic part alone, from the dipole in small static fields."}, "checks_against_measurements": ["On 13 measured peak cross sections of main-group molecules (etchants, CO2 and halides of Si, Ga, Ge and Sn), BEB on Hartree–Fock's levels is off by a mean of 1.54 Å² (20.6%), and it misses the limits that were set beforehand (20% in values, 50% in their differences, and 85% of those with the right sign). Its mean signed error is -9.8%, and its largest is 3.71 Å². Its differences between related molecules are 38% off, and 10 of the 11 that are clearly not zero have the right sign. On those 13, BEB on G₀W₀'s levels is off by 22.7%, and misses the limits too. On 7 more (alcohols, oxides of nitrogen and C2H2), which are too few to judge, the two are off by 12.5% and 20.6%, or 16.1% and 19.5% with a rough value for SiMe4.", "The rates, and the cross sections away from the peak, aren't checked.", "On 240 measured photoelectron bands up to 20 eV, of 50 small closed-shell molecules with no metal (matched in order), G₀W₀ is off by a mean of 0.24 eV (1.6%) and at most 1.0 eV, which passes the limit of 3% that was set beforehand. On 58 measured first bands of closed shells, many with heavy atoms, G₀W₀ is off by a mean of 0.15 eV (1.3%) and at most 0.5 eV, which passes the limit of 3% that was set beforehand. Radicals' aren't checked.", "On 16 measured polarisabilities (of hydrides, halides, three metallocenes and OsO4), ωB97M-V is off by a mean of 0.31 Å³ (3.6%), which passes the limit of 6% that was set beforehand, as do its trends. It had no case like this one, so this counts as unchecked."], "vertical_ionisation_energy_eV": {"ωB97M-V": 9.02, "PBE0-D3(BJ)": 8.74, "r²SCAN-D4": 8.59, "B2GP-PLYP-D3(BJ)": 8.78, "CCSD(T)": 8.99}, "Hartree–Fock_orbitals_[binding_eV,kinetic_eV,electrons]": [[9.3, 25.5, 2, "moved to the ionisation energy"], [13.4, 44.8, 2], [13.5, 39.4, 2], [14.8, 35.0, 2], [15.2, 36.5, 2], [15.5, 28.1, 2], [16.3, 35.2, 2], [17.4, 40.4, 2], [18.5, 38.3, 2], [19.4, 39.0, 2], [23.8, 44.3, 2], [26.3, 35.4, 2], [29.6, 40.6, 2], [38.5, 72.0, 2], [207.7, 297.0, 2], [306.6, 435.9, 6], [560.5, 794.2, 2]], "BEB_cross_section_Å²": {"10 eV": 0.191, "12 eV": 0.585, "15 eV": 1.26, "20 eV": 3.31, "30 eV": 6.73, "50 eV": 9.78, "70 eV": 10.6, "100 eV": 10.4, "200 eV": 8.4, "500 eV": 4.99, "1000 eV": 3.04}, "its_peak": {"eV": 78, "Å²": 10.6}, "BEB_rate_coefficient_for_Maxwellian_electrons_m³_per_s": {"kT = 2 eV": {"value": 2.9e-16, "with_the_methods'_highest_and_lowest_ionisation_energies": [2.9e-16, 3.7e-16]}, "kT = 3 eV": {"value": 2.1e-15, "with_the_methods'_highest_and_lowest_ionisation_energies": [2.1e-15, 2.4e-15]}, "kT = 5 eV": {"value": 1.3e-14, "with_the_methods'_highest_and_lowest_ionisation_energies": [1.3e-14, 1.4e-14]}, "kT = 10 eV": {"value": 6.8e-14, "with_the_methods'_highest_and_lowest_ionisation_energies": [6.8e-14, 7.1e-14]}}, "on_G₀W₀'s_levels": {"G₀W₀_levels_[binding_eV,kinetic_eV,electrons,make-up]": [[9.1, 27.4, 2, "66% B 2s, 26% B 2p"], [12.6, 48.0, 2, "47% C 2p, 35% O 2p"], [12.8, 42.1, 2, "40% C 2p, 27% H 1s"], [14.0, 35.6, 2, "48% C 2p, 33% H 1s"], [14.3, 38.3, 2, "38% C 2p, 30% H 1s"], [14.8, 28.6, 2, "59% C 2p, 35% H 1s"], [15.3, 35.8, 2, "46% C 2p, 26% H 1s"], [16.1, 38.6, 2, "48% C 2p, 32% O 2p"], [17.1, 36.8, 2, "52% C 2p"], [18.1, 37.9, 2, "47% C 2p, 22% O 2p"], [21.6, 45.8, 2, "35% O 2p, 22% C 2s"], [23.5, 36.3, 2, "48% C 2s, 32% H 1s"], [26.0, 42.5, 2, "54% C 2s, 20% H 1s"], [32.9, 72.3, 2, "65% O 2s"], [187.2, 296.3, 2, "100% B 1s", "DFT's"], [280.7, 435.5, 6, "99% C 1s", "DFT's"], [524.2, 793.7, 2, "100% O 1s", "DFT's"]], "BEB_cross_section_Å²": {"10 eV": 0.164, "12 eV": 0.536, "15 eV": 1.4, "20 eV": 3.81, "30 eV": 7.57, "50 eV": 10.8, "70 eV": 11.6, "100 eV": 11.3, "200 eV": 9.1, "500 eV": 5.38, "1000 eV": 3.28}, "its_peak": {"eV": 77, "Å²": 11.6}, "BEB_rate_coefficient_for_Maxwellian_electrons_m³_per_s": {"kT = 2 eV": 2.9e-16, "kT = 3 eV": 2.2e-15, "kT = 5 eV": 1.4e-14, "kT = 10 eV": 7.6e-14}, "agreement": "Its first level, at 9.10 eV, is 1% above ωB97M-V's vertical ionisation energy. Its peak is 9% above that on Hartree–Fock's levels, and its rate at kT = 3 eV is 7% above theirs."}, "in_ωB97M-V": {"dipole_moment_D": 4.46, "mean_polarisability_Å³": 9.13}, "atoms_in_ωB97X-D3(BJ)_Å": "B 0.000 0.000 0.000; C 2.235 -2.252 -0.714; C 1.329 -1.492 -1.664; C 2.052 -0.434 -2.475; O 0.269 -0.865 -0.907; H 2.989 -2.798 -1.286; H 1.662 -2.966 -0.120; H 2.743 -1.559 -0.038; H 0.814 -2.189 -2.329; H 2.557 0.273 -1.813; H 1.351 0.116 -3.106; H 2.798 -0.911 -3.115", "run_times": ["ωB97X-D3(BJ) relaxations of a neutral species, with its vibrations, and its single points in four functionals and with spin–orbit coupling, and its ions at that structure, its Hartree–Fock orbitals and its dipole in small fields, in PySCF (12 atoms): 543 s on 4 vCPUs (AMD EPYC).", "ωB97X-D3(BJ) single points of a neutral and its cation, with the neutral's Hartree–Fock orbitals and G0W0 levels, in PySCF (12 atoms): 39 s on 4 vCPUs (Intel Xeon)."]}